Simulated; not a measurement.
{"series": "Ta(CH3)3*, on the clean faces of conductors", "what_changes": "the face", "about": "These values are gathered from the members' own records, and the series may have further members that aren't given here. A pair of members is compared in the methods that have both. The methods disagree on it if two put it in opposite orders, each by more than any stated margin, and it's otherwise too close to tell if one is within that margin. Signs are counted likewise. A percentage is null where the mean size is within the margin. Agreement between methods doesn't show that they're right.", "quantities": [{"quantity": "the energy of Ta(solid) + 3 CH4(g) → Ta(CH3)3* + 1.5 H2(g), in eV", "methods_and_checks": ["Plane-wave PAW DFT. rev-vdW-DF2 made the structures and vibrations, from starts that learned potentials proposed, and r²SCAN+rVV10, optB88-vdW and RPBE are single points on those structures. optB88-vdW is close kin to rev-vdW-DF2, so their agreement shows little, and RPBE has no dispersion, so it binds large fragments too weakly. A star marks what is adsorbed. Each fragment is alone in its cell on a clean face, where a film that grows is crowded and rough. Energies are electronic, with no zero-point energy unless they say so. Against 9 binding energies of H, O and small molecules on Ru, Rh and Ir, derived from measurements, the mean absolute error was 0.33 eV (29% of the mean size) in rev-vdW-DF2, 0.49 (43%) in r²SCAN+rVV10, 0.33 (29%) in optB88-vdW and 0.29 (25%) in RPBE. In rev-vdW-DF2, all of them were too strong. RPBE's error is mostly that of NH₃ and two alkanes, which it binds too weakly or not at all. In rev-vdW-DF2, 7 differences between them of over 0.2 eV (0.61 on average) were 25% off, and 100% had the right sign. So rev-vdW-DF2 missed our pass mark (0.2 eV and 25%, with differences under 50% off and 85% right in sign). Trends between faces are barely tested. No measured case had a halogen, a precursor or a large ligand, or was on Mo or a compound. In all 26 whole reactions that were checked against tabulated enthalpies (of metal halides, carbonyls and RuO₄), all four methods put the way from the gaseous precursor to the film too far uphill, by a mean 1.6 to 1.9 eV a molecule (47% to 57% of the mean size). Their spread doesn't show this error, and how it's shared among the steps is unknown."], "members": [{"member": "Al₃Ta(110)", "rev-vdW-DF2": 2.07, "r²SCAN+rVV10": 2.07, "optB88-vdW": 1.99, "RPBE": 3.01}, {"member": "TaSi₂(10-12)", "note": "It moves an atom of the slab by 0.77 Å, so it doesn't simply lie on the face as that was cut.", "rev-vdW-DF2": 1.55, "r²SCAN+rVV10": 1.36, "optB88-vdW": 1.55, "RPBE": 2.62}, {"member": "ε-TaN(10-11)", "rev-vdW-DF2": 0.53, "r²SCAN+rVV10": 0.38, "optB88-vdW": 0.37, "RPBE": 1.75}], "agreement": {"margin": 0.05, "all methods but RPBE": {"on_each_member's_sign": {"agree": 3, "disagree": 0}, "on_each_pair's_order": {"agree": 3, "disagree": 0}}, "all methods": {"on_each_member's_sign": {"agree": 3, "disagree": 0}, "on_each_pair's_order": {"agree": 3, "disagree": 0}}, "r²SCAN+rVV10 against rev-vdW-DF2": {"on_each_member's_sign": {"agree": 3, "disagree": 0}, "on_each_pair's_order": {"agree": 3, "disagree": 0}, "mean_difference": -0.113, "mean_absolute_difference_as_percent_of_the_mean_size": 8.2, "mean_absolute_difference_in_changes_between_members_as_percent_of_their_mean_size": 12.3}, "optB88-vdW against rev-vdW-DF2": {"on_each_member's_sign": {"agree": 3, "disagree": 0}, "on_each_pair's_order": {"agree": 3, "disagree": 0}, "mean_difference": -0.08, "mean_absolute_difference_as_percent_of_the_mean_size": 5.8, "mean_absolute_difference_in_changes_between_members_as_percent_of_their_mean_size": 10.4}, "RPBE against rev-vdW-DF2": {"on_each_member's_sign": {"agree": 3, "disagree": 0}, "on_each_pair's_order": {"agree": 3, "disagree": 0}, "mean_difference": 1.08, "mean_absolute_difference_as_percent_of_the_mean_size": 77.8, "mean_absolute_difference_in_changes_between_members_as_percent_of_their_mean_size": 18.2}}}]}